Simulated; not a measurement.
{"formula": "Mg2Ge", "space_group": "Fm-3m", "property": "sound speeds, the Debye temperature, and rough estimates of the thermal conductivity", "method": {"name": "Christoffel's equation for sound, starting from the crystal as relaxed in PBEsol", "program": "dft", "run_in": "PBEsol", "by_quantity": ["Debye temperature, longitudinal speed of sound, transverse speed of sound: PBEsol, from the elastic constants"], "in_general": "The elastic constants, from strained cells in the ground state's own method, give the speeds and the Debye temperature. Cahill's model gives the conductivity of a glass, and Slack's formula a rough one for the crystal, with no scattering calculated and the anharmonicity guessed from Poisson's ratio. In our test on 51 measured crystals, with r²SCAN's elastic constants, Slack's was typically off by a factor of 2.6, either way. The ground state's own program gives the stresses. Our own scripts fit the elastic constants to them, and apply the published formulas."}, "values": {"longitudinal_sound_speed_of_a_polycrystal_in_km/s": 5.99, "shear_sound_speed_of_a_polycrystal_in_km/s": 3.78, "Debye_mean_of_the_sound_speeds_in_km/s": 4.16, "highest_sound_speed_in_any_direction_in_km/s": 6.02, "lowest_sound_speed_in_any_direction_in_km/s": 3.76, "acoustic_impedance_of_a_polycrystal_in_MRayl": 18.7, "Debye_temperature_from_the_elastic_constants_in_K": 446, "least_lattice_thermal_conductivity_at_300_K_by_Cahill's_model_in_W/(m_K)": 0.87, "lattice_thermal_conductivity_at_300_K_by_Slack's_formula_in_W/(m_K)": 38.3}, "structure": {"cell": {"a": 6.362}, "sites": [["Mg", "8c", 0.25, 0.25, 0.25], ["Ge", "4a", 0, 0, 0]], "relaxed_in": "PBEsol", "starting_structure": "a measured one from the Crystallography Open Database"}, "notes_on_the_results": {"notes": ["Sound, from the elastic constants by the DFT code's PBEsol: in a polycrystal 5.99 km/s lengthwise and 3.78 in shear, from a bulk modulus of 52.8 GPa, a shear modulus of 44.7 GPa and a density of 3.13 g/cm³. Its acoustic impedance is 18.7 MRayl.", "The three waves' speeds in km/s are 6.02, 3.76 and 3.76 along a. Over all directions they range from 3.76 to 6.02.", "Debye temperature: 446 K, from a mean speed of 4.16 km/s, which is over the single crystal's directions and weights the slowest waves most.", "Cahill's model gives 0.87 W/(m K) at 300 K for the conductivity that its lattice would have as a glass, which is roughly the least that it could have.", "Slack's formula gives 38 W/(m K) at 300 K, for 3 atoms in the primitive cell and a Grüneisen parameter of 1.18, which is only guessed from Poisson's ratio, 0.17. No scattering of phonons was calculated."]}, "run_times": {"this_calculation": ["PBEsol relaxation in a fixed cell for the elastic constants, 2 runs (3 atoms, 17×17×17 k-mesh, 3 steps): 8 to 22 s each on 16 vCPUs (Intel Xeon)."]}}